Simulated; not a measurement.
{"formula": "Y2O2Te", "space_group": "I4/mmm", "property": "doping limits", "method": {"name": "r²SCAN supercells of the charged native defects, at one k-point, corrected for their size, and set against HSE06's band edges", "program": "VASP 6.6.1, with our DFT code for the band edges and the permittivity, and pydefect 0.10.1 for the correction", "known_error": "Where two crystals' limits differed by 0.75 eV or more, the one with the lower value had reached the higher measured carrier density in 26 of 26 p-type pairs, mostly against three oxides, and 36 of 47 n-type ones, and in wide gaps the limits can be too hopeful by 0.7 eV or more."}, "notes": ["The limits are from vacancies of Y, O and Te; interstitial Y, O and Te; the antisites O on Y, Te on Y, Y on O and Y on Te. Net charges are in brackets, with any spin. With its electrons paired, each is taken at its usual charges, or, if it has none, at growing charges of both signs, up to one that is too great for it, and beyond 4 only as far as its ions' full charges lead. Unpaired electrons are tried where one of those states has a level for them. A listed state needn't be the defect's stable one anywhere in the gap, and at a high charge may include carriers that the host traps beside it. The supercell has 60 atoms, and its images lie 11.1 Å apart. There, at one mean-value k-point, away from Γ, VASP relaxed 64 defect structures with PBEsol, and then, with r²SCAN, each defect's best at each charge that it held. A relaxation stops, often at its first step in the second functional, once it is predicted to gain under 4 meV more in the first or 8 meV in the second, and that gain is counted. One that runs out of steps may have up to 50 meV left. The size correction (after Kumagai and Oba) uses a static permittivity of 14 to 28 by axis.", "A limit is the Fermi level at which the first of these native defects costs nothing, and says nothing of whether a dopant dissolves or is shallow.", "The remaining notes are on the crystal's structure and ground state.", "The gap in r²SCAN is typically 20 to 30% too narrow, by our tests."], "structure": {"cell": {"a": 3.924, "c": 12.464}, "sites": [["Y", "4e", 0, 0, 0.3367], ["O", "4d", 0, 0.5, 0.25], ["Te", "2a", 0, 0, 0]], "relaxed_in": "r²SCAN", "starting_structure": "a calculated one from the Materials Project"}, "values": {"host_band_gap_eV": 1.65, "p_type_limit_above_valence_band_eV": -0.06, "n_type_limit_below_conduction_band_eV": -1.6, "growth_for_these_limits": "the best for each doping"}, "ground_state": {"method": "r²SCAN", "program": "our DFT code", "energy_above_hull_meV_per_atom": 0, "magnetic_order": "none"}, "notes_on_the_results": {"notes": ["Aligned by the mean electrostatic potential, HSE06's valence-band top lies 0.23 eV below r²SCAN's, and its conduction-band bottom 0.01 eV below r²SCAN's, whose gap is 1.43 eV with the supercell's settings. These values leave out spin–orbit coupling, which narrows the ground state's gap by 0.02 eV. The chemical potentials are bounded by the crystal's competing phases, calculated in our DFT code with r²SCAN at 0 K, and by O₂ at 1000 K and 1 bar, with free energies from CODATA and the NIST-JANAF tables. Any lower form of its own formula is ignored.", "p-type limit: −0.06 eV, counted from the valence-band top into the gap, and so inside the band. Only with the Fermi level there would the Te vacancy (2+) cost nothing. By HSE06's edges that is too near the edge to tell whether p-type doping is hindered. This is in the growth that favours p-type doping most, with chemical potentials, counted from the elements at 0 K, of −5.06 eV for Y, −3.08 eV for O and 0.00 eV for Te, in equilibrium with elemental Te and solid Y₂O₃ from the Materials Project.", "In that growth, with the Fermi level at the valence-band top, the formation energies, in the order in which the donors would pin it, are 0.12 eV for the Te vacancy (2+), 1.74 eV for the O vacancy (2+), 5.82 eV for Y on Te (5+), 6.04 eV for Y on Te (4+, spin 1/2), 8.96 eV for Y on O (5+), 2.08 eV for Te on Y (+), 6.63 eV for Y on Te (3+, spin 1), 2.25 eV for the O vacancy (+, spin 1/2), 9.10 eV for Y on O (4+, spin 1/2), 6.86 eV for interstitial Y (3+), 9.83 eV for Y on O (3+, spin 1), 7.61 eV for interstitial Y (2+, spin 1/2), 7.74 eV for Y on Te (2+, spin 3/2), 10.75 eV for Y on O (2+, spin 1/2), 9.27 eV for Y on Te (+, spin 1) and 12.28 eV for Y on O (+, spin 1). Around the Te vacancy (2+), its 10 nearest Y (at first 3.44 to 4.20 Å away) move about 0.05 Å outwards, its 8 nearest O (at first 3.68 Å away) move by under 0.05 Å on average, and its 4 nearest Te (at first 3.92 Å away) move about 0.45 Å inwards.", "n-type limit: −1.60 eV, counted from the conduction-band bottom into the gap, and so inside the band. Only with the Fermi level there would the Y vacancy (3−) cost nothing. This is in the growth that favours n-type doping most, with chemical potentials, counted from the elements at 0 K, of 0.00 eV for Y, −6.45 eV for O and −3.37 eV for Te, in equilibrium with elemental Y and solid Y₂O₃ from the Materials Project.", "In that growth, with the Fermi level at the conduction-band bottom, the formation energies, in the order in which the acceptors would pin it, are 4.80 eV for the Y vacancy (3−), 3.26 eV for interstitial O (2−), 11.08 eV for Te on Y (5−), 11.39 eV for O on Y (5−), 10.90 eV for O on Y (4−, spin 1/2), 10.20 eV for Te on Y (3−), 10.40 eV for O on Y (3−), 10.21 eV for Te on Y (2−, spin 1/2), 10.66 eV for O on Y (2−, spin 1/2), 10.61 eV for Te on Y (−) and 12.90 eV for O on Y (−). Where a defect costs more at a greater charge, by these energies it never takes that charge with the Fermi level in the gap. Around the Y vacancy (3−), its 4 nearest O (at first 2.24 Å away) move about 0.2 Å outwards.", "O on Y (+), Te on Y (3+) and Te on Y (2+) are left out, since each doesn't hold that charge here, and takes electrons from the valence band or from distant atoms. The Te vacancy (2−), the Te vacancy (−), interstitial Te (2−), interstitial Te (−), Te on Y (4−), Y on O (−) and Y on Te (−) are left out, since each doesn't hold that charge here, and gives electrons to the conduction band or to distant atoms. Whether a defect holds a charge was tested only in PBEsol or r²SCAN, so a state that is left out might be held with the Fermi level between r²SCAN's band edge and HSE06's. The p-type limit lies beyond r²SCAN's own band edge, so such a state could pin the Fermi level sooner. A hole or an electron in a wide orbital that is made of a band's own states is taken to move with that band's edge from r²SCAN to HSE06. The formation energies above include that change, which is 0.47 eV for O on Y (−), 0.23 eV for O on Y (2−, spin 1/2) and −0.04 eV for Te on Y (5−). Far inside a band, a charge state that wasn't calculated can form first. So may one that the defect doesn't hold at the band's edge. Such a limit can therefore be too hopeful, by up to about 1 eV."]}, "run_times": {"this_property": ["Our DFT code, r²SCAN single point (5 atoms, 100 k-points): 4 s on 4 vCPUs (AMD EPYC).", "Our DFT code, HSE06 single point with band energies (5 atoms, 147 k-points, bands at 4 k-points): 6.1 min on 16 vCPUs (AMD EPYC).", "Our DFT code, r²SCAN single point with band energies (5 atoms, 243 k-points, bands at 4 k-points): 5 s on 4 vCPUs (AMD EPYC).", "Our DFT code, r²SCAN DFPT Γ-point phonons, permittivity and Born charges with their ground state (5 atoms, 147 k-points, further k-points of its own for the field's response): 34 s on 4 vCPUs (AMD EPYC).", "pydefect, finite-size charge corrections, 96 runs: 2 to 8 s each on 4 vCPUs (AMD EPYC), summing to 5.3 min.", "Its runs, timed or not, include those on the perfect crystal, and any on an element, but not those behind its hull of competing phases."]}}